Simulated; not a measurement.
{"formula": "VF4", "space_group": "C2/m", "property": "magnetic ordering temperature, exchange couplings and magnons", "method": {"name": "r²SCAN+U+rVV10 (U = 1 eV on V) fit to collinear orders' energies, with a classical Monte Carlo", "program": "The DFT code and UppASD 6.0.2", "known_error": "On oxides and fluorides with a U it was mostly too low, and came within a quarter of the measured ordering temperature for 7 of 9 in our first test but only 1 of 11 in a second, where it gave 0.1 to 2 times the measured one, and it was far too high for a ferromagnetic iodide."}, "notes": ["These values belong to the calculated collinear order, which may well not be the real one, and another order would have others.", "The couplings are from the energies of collinear orders, with the relaxed crystal held. 13 runs were made, in cells of up to 20 atoms. The k-meshes have 36 to 72 points.", "The model leaves out anisotropy, which can hold a collinear order against a small gain.", "The Curie–Weiss temperature is much rougher than an ordering temperature, and can have the wrong sign where couplings compete.", "A coupling's neighbours are the number of such pairs that an atom of its first site has, on average.", "With the same couplings, quantum spins S would have mean-field and Curie–Weiss temperatures (S + 1)/S times as large as these classical ones.", "With a U the couplings and magnons may still be too strong. Classical spins order too low, which can hide that in the temperature.", "The remaining notes are on the crystal's structure and ground state.", "In our tests on five chlorides and bromides, the gap in r²SCAN with a U was up to 1.5 eV too narrow. We have tested no fluoride, whose gap may be several eV too narrow.", "r²SCAN+U+rVV10 can choose the wrong magnetic order, or give one to a crystal that really has none.", "A U can give moments to a compound with one d electron that really has none, as it does the metal SrVO₃, and VO₂, whose ions really pair."], "caution": "Some of these results are doubtful; see the notes after them.", "values": {"curie_temperature_K": null, "mean_field_temperature_K": 40, "curie_weiss_temperature_K": 40, "model_keeps_the_order": false, "magnon_bandwidth_meV": null, "mean_spins_with_what_they_induce_μB": {"V": 1.0}, "chief_couplings": [{"pair": "V–V", "distance_Å": 3.02, "neighbours": 2, "J_meV": 5.11}, {"pair": "V–V", "distance_Å": 4.62, "neighbours": 2, "J_meV": 0.01}, {"pair": "V–V", "distance_Å": 5.13, "neighbours": 4, "J_meV": -0.01}, {"pair": "V–V", "distance_Å": 5.24, "neighbours": 4, "J_meV": 0.0}, {"pair": "V–V", "distance_Å": 5.52, "neighbours": 4, "J_meV": 0.0}]}, "structure": {"cell": {"a": 9.806, "b": 3.018, "c": 4.617, "beta": 116.52}, "sites": [["V", "2a", 0, 0, 0], ["F", "4i", 0.1173, 0, 0.4125], ["F", "4i", 0.3882, 0, 0.051]], "relaxed_in": "r²SCAN+U+rVV10 (U = 1 eV on V)", "starting_structure": "a calculated one from the Materials Project"}, "ground_state": {"method": "r²SCAN+U+rVV10", "program": "dft", "energy_above_hull_meV_per_atom": 52, "magnetic_order": "ferromagnetic", "kind_of_order_is_decided_in_this_method": false}, "notes_on_the_results": {"notes": ["They are fitted to E = −Σ J e·e over pairs of unit vectors, so a positive J favours parallel spins. There are 5 couplings, out to 5.5 Å, which take in those of longer bonds. The model lacks a coupling between spins two steps apart along a row of neighbours, at 6.0 Å, which no order in a merely doubled cell can show. The fit misses the energies by 0.00 meV per spin, where those energies span 10 meV per spin.", "All of one atom's couplings add up to: V +10.2 meV.", "Cooled in UppASD, the model ends in another collinear order, 0.04 meV per spin below this order. That gain is 0.9% of the cooled state's energy. In that state the V–V pairs at 5.13 Å that are parallel in this order have a mean cosine of −1.00, and the V–V pairs at 5.24 Å that are parallel in this order have a mean cosine of −1.00.", "In a classical Monte Carlo (UppASD) the cooled state orders at 4.6 K, against 40 K in mean field. Since that state isn't the collinear order that was calculated, only the mean-field figure, which is nearly the same for both, is given as a value. Its couplings of over a twentieth of the strongest join the spins only into chains. The Monte Carlo's figure then rests on what little holds the order together, and on the shape of the sample that was simulated, so it isn't given as a value. Whether and where the real crystal orders would also depend on quantum fluctuations and on the anisotropy, which is left out.", "The remaining notes are on the crystal's structure and ground state.", "The crystal's relaxation began in space group Pc with 10 atoms in the primitive cell, and ended within 0.03 Å of the higher symmetry of space group C2/m.", "The crystal lies 52 meV per atom above another structure of this formula, a measured one (COD 1539645) in space group P2_1/c.", "The magnetic order is undecided, since the lowest states are too close to rank with confidence."]}, "run_times": {"this_property": ["r²SCAN+U+rVV10 single point, 2 runs (10 atoms, 72 k-points, spin-polarised): 11 to 13 s each on 4 vCPUs (Intel Xeon).", "r²SCAN+U+rVV10 single point, 11 runs (20 atoms, spin-polarised): from 5 s (40 k-points) to 9 s (48 k-points) on 16 vCPUs (AMD EPYC), summing to 71 s.", "UppASD, classical Heisenberg Monte Carlo temperature scan with the model's ground state (2 spins and 16 couplings per cell, supercells of some thousands of spins): 25 s on 16 vCPUs (Intel Xeon).", "Together these used 27 vCPU-minutes."]}}